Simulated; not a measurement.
{"material": "Ag(111) on Hf-ended SrHfO₃(101) (orthorhombic perovskite structure)", "family": "metal films on oxides and halides", "design": {"metal": "Ag(111)", "substrate": "SrHfO3(101):Hf"}, "interface": "Ag(111) on Hf-ended SrHfO₃(101) (orthorhombic perovskite structure)", "metal_structure": "fcc", "model": "A clean film on a clean face, at 0 K. It is strained to a common cell with at least six of its atoms to a layer, and never to a smaller one or a multiple of that, even where the two lattices match, so it usually meets the face at many different sites. The work of adhesion is the work to part them, or twice the metal's surface energy if that is less. The contact angle follows from it by the Young–Dupré equation.", "method": "r²SCAN+rVV10 with PAW at 450 eV, in the DFT code. The learned potential PET-MAD searched for the face's reconstruction and the film's placing, and DFT relaxed the lowest that it found, with the ceramic's lower half held and the film's outer layers rigid. There is no dipole correction. Each material's crystal and surface energy, and an insulator's band edges, were calculated once beforehand, and aren't among this design's timed runs.", "check_against_measurements": {"summary": "The work of adhesion was compared with published wetting, mostly read at second hand (Harding 1970, Ogino 1973, Li 1992, Gladkikh 2015, and others). Nearly all is of liquid drops, whose works were divided by 0.78, the median ratio of the liquids' measured tensions to the calculated surface energies. On 46 pairs, changes were 0.73 J/m² off, against 0.84 for predicting none, but changes of substrate alone were no better than predicting none, and Fe, Co and Ni on silica came out about 1 J/m² too low. So the least change is supported only for a change of metal. A single contact angle, fitted to all pairs, does better, at 0.60. Pairs that reacted in the laboratory were left out, though some are allowed here, such as Ti on MgO. The angle was not scored, and the height and the barrier are unchecked. Three pairs that were found later, on Y₂O₃ and BaTiO₃, were missed by 0.4 to 0.6 J/m², and leave those figures nearly as they are. Only 16 of the listed crystals were compared, so the rest are unchecked, as are films of Sb, Bi and compounds.", "properties": {"work of adhesion": {"bar": "missed, with an error in a change of 0.73 J/m² where at most 0.45 was allowed, and 73% of signs right where 80% were needed", "least_change_taken_as_resolved": "0.8 J/m²"}}, "failed": {"a work of adhesion's change between two substrates": "an error in a change of 0.68 J/m², against a bar of 0.45 and 0.60 for predicting no change"}}, "known_limit": "The work to part is the strained film's, while the metal's surface energy is the unstrained one. The contact angle, the cap on the work of adhesion and any interface energy therefore mix the two, and may be biased where the strain changes the film's area by over 5%, as it does in this cell. The size of that bias wasn't calculated.", "warnings": ["This face's ending names its highest atoms, or an ionic crystal's highest cation, which needn't make up its whole outer plane.", "To fit the cell, the film is strained by over 7% in one direction, far more than a thick film would hold. The work to part is that strained film's, while the metal's surface energy, which sets the contact angle and caps the work of adhesion, is the unstrained one."], "work_of_adhesion_J_per_m2": 0.94, "work_to_part_J_per_m2": 0.94, "work_to_part_before_sides_relax_J_per_m2": 1.06, "work_to_part_by_PET_MAD_J_per_m2": 0.5, "contact_angle_degrees": 104, "metal_surface_energy_J_per_m2": 1.24, "ceramic_surface_energy_mean_of_both_faces_J_per_m2": 1.5, "first_layer_above_highest_ceramic_atom_angstrom": 2.31, "first_layer_to_nearest_ceramic_atom": {"Ag–O": {"least_angstrom": 2.37, "mean_angstrom": 2.86}, "Ag–Hf": {"least_angstrom": 2.92, "mean_angstrom": 3.17}, "Ag–Sr": {"least_angstrom": 4.43, "mean_angstrom": 4.87}}, "in_the_top_angstrom_of_a_cell_of_the_bare_face": "8 O and 4 Hf", "area_angstrom2": 132.8, "film_principal_strains": [0.0735, 0.0116], "angle_as_laid_between_film_shortest_in_plane_bond_and_face_shortest_repeat_degrees": 9.4, "k_mesh": [3, 2, 1], "electron_barrier_with_HSE06_edges_eV": 2.69, "ceramic_HSE06_gap_on_its_mesh_eV": 5.88, "barrier_range_over_the_middle_atoms_eV": 0.15, "barrier_definition": "The bulk's HSE06 conduction edge, lined up on the electrostatic potential at the slab's middle atoms, less the slab's r²SCAN+rVV10 Fermi level. The range is the span of those atoms' line-ups. That span is between single sites of a thin, relaxed slab, and isn't the mean's error. In 173 test designs the innermost atoms alone moved the mean by at most about 0.25 eV.", "bulk_HSE06_and_r2SCAN_edges_seconds_on_16_CPUs": 79, "crystals": ["SrHfO₃ is indexed in Pnma, with a = 5.781 Å, b = 8.139 Å, c = 5.754 Å, as DFT relaxed it. It started from the Materials Project's entry mp-3378, which PET-MAD relaxed first."], "structure_relaxed_by_PET_MAD": {"cell_angstrom": [[0.0, -8.139, 0.0], [16.313, 0.0, 0.0], [0.0, 0.0, 30.876]], "elements": ["O", "O", "O", "O", "O", "O", "O", "O", "Hf", "Hf", "Hf", "Hf", "Hf", "Hf", "Hf", "Hf", "O", "O", "O", "O", "O", "O", "O", "O", "Sr", "Sr", "Sr", "Sr", "O", "O", "O", "O", "O", "O", "O", "O", "Sr", "Sr", "Sr", "Sr", "O", "O", "O", "O", "O", "O", "O", "O", "Hf", "Hf", "Hf", "Hf", "Hf", "Hf", "Hf", "Hf", "O", "O", "O", "O", "O", "O", "O", "O", "Sr", "Sr", "Sr", "Sr", "O", "O", "O", "O", "O", "O", "O", "O", "Sr", "Sr", "Sr", "Sr", "O", "O", "O", "O", "O", "O", "O", "O", "Hf", "Hf", "Hf", "Hf", "Hf", "Hf", "Hf", "Hf", "O", "O", "O", "O", "O", "O", "O", "O", "Sr", "Sr", "Sr", "Sr", "O", "O", "O", "O", "O", "O", "O", "O", "Sr", "Sr", "Sr", "Sr", "Ag", "Ag", "Ag", "Ag", "Ag", "Ag", "Ag", "Ag", "Ag", "Ag", "Ag", "Ag", "Ag", "Ag", "Ag", "Ag", "Ag", "Ag", "Ag", "Ag", "Ag", "Ag", "Ag", "Ag", "Ag", "Ag", "Ag", "Ag", "Ag", "Ag", "Ag", "Ag", "Ag", "Ag", "Ag", "Ag", "Ag", "Ag", "Ag", "Ag", "Ag", "Ag", "Ag", "Ag", "Ag", "Ag", "Ag", "Ag", "Ag", "Ag", "Ag", "Ag", "Ag", "Ag", "Ag", "Ag", "Ag", "Ag", "Ag", "Ag", "Ag", "Ag", "Ag", "Ag", "Ag", "Ag", "Ag", "Ag"], "positions_angstrom": [[10.315, -2.003, 16.028], [2.173, -2.062, 16.028], [12.258, -4.222, 15.884], [4.112, -4.289, 15.842], [12.277, -7.919, 15.887], [4.134, -7.997, 15.893], [14.523, -6.099, 15.812], [6.397, -6.112, 15.912], [10.238, -0.003, 15.648], [2.086, -0.043, 15.662], [14.309, -8.126, 15.64], [6.159, -8.153, 15.642], [14.301, -4.072, 15.652], [6.146, -4.083, 15.65], [10.233, -4.022, 15.656], [2.073, -4.067, 15.643], [14.198, -2.027, 15.386], [6.058, -2.049, 15.333], [8.201, -0.112, 15.352], [0.046, -0.121, 15.353], [8.196, -3.946, 15.392], [0.038, -3.96, 15.346], [10.109, -6.086, 15.379], [1.968, -6.124, 15.351], [12.218, -6.095, 13.877], [4.051, -6.113, 13.855], [-0.041, -6.108, 13.823], [8.118, -6.098, 13.822], [10.474, -3.739, 13.696], [2.323, -3.764, 13.686], [10.499, -0.297, 13.693], [2.339, -0.324, 13.698], [14.038, -7.873, 13.674], [5.898, -7.843, 13.684], [14.028, -4.323, 13.68], [5.915, -4.381, 13.683], [8.264, -2.034, 13.697], [0.101, -2.038, 13.688], [12.382, -2.034, 13.627], [4.217, -2.046, 13.618], [14.544, -2.034, 11.992], [6.383, -2.036, 12.006], [8.205, -4.374, 11.883], [0.045, -4.375, 11.887], [8.205, -7.835, 11.89], [0.049, -7.839, 11.889], [10.591, -6.099, 11.892], [2.434, -6.108, 11.882], [14.326, -0.008, 11.61], [6.173, -0.008, 11.614], [10.238, 0.004, 11.62], [2.079, -0.003, 11.62], [10.237, -4.067, 11.619], [2.078, -4.073, 11.619], [14.326, -4.062, 11.613], [6.174, -4.066, 11.613], [9.903, -2.03, 11.412], [1.75, -2.036, 11.408], [12.28, -0.295, 11.385], [4.126, -0.298, 11.398], [12.279, -3.77, 11.392], [4.126, -3.774, 11.404], [14.101, -6.103, 11.294], [5.945, -6.106, 11.286], [16.295, -6.105, 9.743], [8.139, -6.105, 9.743], [12.169, -6.105, 9.701], [4.013, -6.105, 9.701], [14.565, -3.755, 9.592], [6.409, -3.755, 9.592], [14.565, -0.316, 9.592], [6.409, -0.316, 9.592], [10.022, -7.838, 9.585], [1.866, -7.838, 9.585], [10.022, -4.372, 9.586], [1.866, -4.372, 9.586], [12.403, -2.035, 9.549], [4.247, -2.035, 9.549], [8.297, -2.035, 9.475], [0.141, -2.035, 9.475], [10.555, -2.035, 7.832], [2.399, -2.035, 7.832], [12.292, -4.447, 7.738], [4.136, -4.447, 7.738], [12.293, -7.763, 7.739], [4.136, -7.763, 7.739], [14.728, -6.105, 7.79], [6.572, -6.105, 7.79], [10.256, -8.119, 7.498], [2.1, -8.119, 7.498], [10.256, -4.092, 7.498], [2.1, -4.092, 7.498], [14.327, -0.013, 7.513], [6.171, -0.013, 7.513], [14.327, -4.058, 7.513], [6.171, -4.058, 7.513], [13.905, -2.035, 7.35], [5.749, -2.035, 7.35], [8.219, -0.373, 7.348], [0.062, -0.373, 7.348], [8.219, -3.698, 7.348], [0.062, -3.698, 7.348], [9.945, -6.105, 7.154], [1.788, -6.105, 7.154], [12.31, -6.105, 5.717], [4.154, -6.105, 5.717], [16.077, -6.105, 5.688], [7.92, -6.105, 5.688], [10.437, -3.724, 5.5], [2.281, -3.724, 5.5], [10.438, -0.348, 5.5], [2.281, -0.348, 5.5], [14.201, -7.808, 5.519], [6.045, -7.808, 5.519], [14.201, -4.402, 5.519], [6.045, -4.402, 5.519], [8.526, -2.035, 5.574], [0.37, -2.035, 5.574], [12.217, -2.036, 5.59], [4.061, -2.036, 5.59], [2.79, -2.424, 18.382], [1.831, -7.731, 18.629], [0.931, -4.975, 18.483], [5.736, -2.909, 18.489], [4.67, -8.24, 18.409], [3.802, -5.25, 18.319], [8.536, -3.653, 18.438], [7.627, -0.663, 18.432], [6.659, -5.965, 18.335], [11.581, -4.186, 18.446], [10.469, -1.369, 18.421], [9.566, -6.459, 18.408], [14.425, -4.581, 18.612], [13.445, -1.758, 18.423], [12.402, -7.118, 18.313], [16.243, -2.148, 18.365], [15.325, -7.426, 18.502], [2.556, -4.21, 20.684], [1.524, -1.412, 20.742], [0.53, -6.62, 20.81], [5.41, -4.755, 20.668], [4.39, -1.824, 20.717], [3.505, -7.038, 20.729], [8.241, -5.31, 20.711], [7.33, -2.372, 20.751], [6.338, -7.626, 20.686], [11.138, -5.799, 20.7], [10.182, -2.946, 20.716], [9.246, -8.172, 20.697], [13.937, -6.296, 20.737], [13.043, -3.355, 20.762], [12.076, -0.528, 20.677], [15.977, -3.764, 20.769], [14.967, -0.968, 20.731], [2.166, -5.982, 23.023], [1.207, -3.11, 23.023], [0.247, -0.237, 23.023], [5.045, -6.461, 23.023], [4.086, -3.588, 23.023], [3.126, -0.716, 23.023], [7.924, -6.94, 23.023], [6.964, -4.067, 23.023], [6.005, -1.194, 23.023], [10.802, -7.419, 23.023], [9.843, -4.546, 23.023], [8.883, -1.673, 23.023], [13.681, -7.897, 23.023], [12.722, -5.025, 23.023], [11.762, -2.152, 23.023], [15.6, -5.504, 23.023], [14.641, -2.631, 23.023], [2.806, -2.471, 25.376], [1.846, -7.738, 25.376], [0.887, -4.865, 25.376], [5.685, -2.95, 25.376], [4.725, -8.217, 25.376], [3.766, -5.344, 25.376], [8.564, -3.429, 25.376], [7.604, -0.556, 25.376], [6.644, -5.823, 25.376], [11.442, -3.908, 25.376], [10.483, -1.035, 25.376], [9.523, -6.302, 25.376], [14.321, -4.386, 25.376], [13.361, -1.514, 25.376], [12.402, -6.78, 25.376], [16.24, -1.992, 25.376], [15.28, -7.259, 25.376]]}, "structure_relaxed_by_DFT": {"cell_angstrom": [[0.0, -8.139, 0.0], [16.313, 0.0, 0.0], [0.0, 0.0, 30.876]], "elements": ["O", "O", "O", "O", "O", "O", "O", "O", "Hf", "Hf", "Hf", "Hf", "Hf", "Hf", "Hf", "Hf", "O", "O", "O", "O", "O", "O", "O", "O", "Sr", "Sr", "Sr", "Sr", "O", "O", "O", "O", "O", "O", "O", "O", "Sr", "Sr", "Sr", "Sr", "O", "O", "O", "O", "O", "O", "O", "O", "Hf", "Hf", "Hf", "Hf", "Hf", "Hf", "Hf", "Hf", "O", "O", "O", "O", "O", "O", "O", "O", "Sr", "Sr", "Sr", "Sr", "O", "O", "O", "O", "O", "O", "O", "O", "Sr", "Sr", "Sr", "Sr", "O", "O", "O", "O", "O", "O", "O", "O", "Hf", "Hf", "Hf", "Hf", "Hf", "Hf", "Hf", "Hf", "O", "O", "O", "O", "O", "O", "O", "O", "Sr", "Sr", "Sr", "Sr", "O", "O", "O", "O", "O", "O", "O", "O", "Sr", "Sr", "Sr", "Sr", "Ag", "Ag", "Ag", "Ag", "Ag", "Ag", "Ag", "Ag", "Ag", "Ag", "Ag", "Ag", "Ag", "Ag", "Ag", "Ag", "Ag", "Ag", "Ag", "Ag", "Ag", "Ag", "Ag", "Ag", "Ag", "Ag", "Ag", "Ag", "Ag", "Ag", "Ag", "Ag", "Ag", "Ag", "Ag", "Ag", "Ag", "Ag", "Ag", "Ag", "Ag", "Ag", "Ag", "Ag", "Ag", "Ag", "Ag", "Ag", "Ag", "Ag", "Ag", "Ag", "Ag", "Ag", "Ag", "Ag", "Ag", "Ag", "Ag", "Ag", "Ag", "Ag", "Ag", "Ag", "Ag", "Ag", "Ag", "Ag"], "positions_angstrom": [[10.303, -2.011, 16.015], [2.15, -2.061, 16.003], [12.26, -4.216, 15.891], [4.114, -4.294, 15.879], [12.278, -7.928, 15.877], [4.133, -8.017, 15.871], [14.527, -6.102, 15.834], [6.39, -6.114, 15.876], [10.238, -0.008, 15.63], [2.078, -0.035, 15.633], [14.319, -8.134, 15.627], [6.165, -8.161, 15.619], [14.313, -4.069, 15.631], [6.149, -4.074, 15.632], [10.232, -4.032, 15.638], [2.072, -4.072, 15.625], [14.206, -2.031, 15.365], [6.069, -2.05, 15.299], [8.204, -0.112, 15.333], [0.048, -0.115, 15.312], [8.196, -3.957, 15.374], [0.041, -3.972, 15.309], [10.11, -6.092, 15.379], [1.979, -6.126, 15.319], [12.218, -6.103, 13.868], [4.058, -6.114, 13.846], [-0.05, -6.112, 13.811], [8.106, -6.102, 13.812], [10.482, -3.739, 13.685], [2.347, -3.754, 13.675], [10.509, -0.307, 13.681], [2.347, -0.338, 13.68], [14.029, -7.864, 13.666], [5.897, -7.836, 13.669], [14.017, -4.338, 13.673], [5.899, -4.381, 13.675], [8.278, -2.04, 13.682], [0.127, -2.041, 13.67], [12.394, -2.036, 13.605], [4.226, -2.037, 13.595], [14.549, -2.036, 11.985], [6.391, -2.037, 11.992], [8.209, -4.371, 11.879], [0.05, -4.368, 11.882], [8.21, -7.838, 11.88], [0.052, -7.844, 11.878], [10.59, -6.102, 11.885], [2.43, -6.109, 11.876], [14.33, -0.007, 11.61], [6.178, -0.007, 11.61], [10.244, 0.001, 11.616], [2.085, -0.004, 11.616], [10.242, -4.068, 11.615], [2.085, -4.073, 11.616], [14.33, -4.064, 11.611], [6.176, -4.066, 11.61], [9.916, -2.033, 11.398], [1.764, -2.038, 11.391], [12.286, -0.292, 11.376], [4.132, -0.293, 11.388], [12.284, -3.776, 11.383], [4.131, -3.781, 11.386], [14.107, -6.104, 11.294], [5.951, -6.106, 11.286], [16.295, -6.105, 9.743], [8.139, -6.105, 9.743], [12.169, -6.105, 9.701], [4.013, -6.105, 9.701], [14.565, -3.755, 9.592], [6.409, -3.755, 9.592], [14.565, -0.316, 9.592], [6.409, -0.316, 9.592], [10.022, -7.838, 9.585], [1.866, -7.838, 9.585], [10.022, -4.372, 9.586], [1.866, -4.372, 9.586], [12.403, -2.035, 9.549], [4.247, -2.035, 9.549], [8.297, -2.035, 9.475], [0.141, -2.035, 9.475], [10.555, -2.035, 7.832], [2.399, -2.035, 7.832], [12.292, -4.447, 7.738], [4.136, -4.447, 7.738], [12.293, -7.763, 7.739], [4.136, -7.763, 7.739], [14.728, -6.105, 7.79], [6.572, -6.105, 7.79], [10.256, -8.119, 7.498], [2.1, -8.119, 7.498], [10.256, -4.092, 7.498], [2.1, -4.092, 7.498], [14.327, -0.013, 7.513], [6.171, -0.013, 7.513], [14.327, -4.058, 7.513], [6.171, -4.058, 7.513], [13.905, -2.035, 7.35], [5.749, -2.035, 7.35], [8.219, -0.373, 7.348], [0.062, -0.373, 7.348], [8.219, -3.698, 7.348], [0.062, -3.698, 7.348], [9.945, -6.105, 7.154], [1.788, -6.105, 7.154], [12.31, -6.105, 5.717], [4.154, -6.105, 5.717], [16.077, -6.105, 5.688], [7.92, -6.105, 5.688], [10.437, -3.724, 5.5], [2.281, -3.724, 5.5], [10.438, -0.348, 5.5], [2.281, -0.348, 5.5], [14.201, -7.808, 5.519], [6.045, -7.808, 5.519], [14.201, -4.402, 5.519], [6.045, -4.402, 5.519], [8.526, -2.035, 5.574], [0.37, -2.035, 5.574], [12.217, -2.036, 5.59], [4.061, -2.036, 5.59], [2.796, -2.458, 18.285], [1.831, -7.754, 18.525], [0.933, -4.992, 18.375], [5.736, -2.935, 18.404], [4.664, -8.27, 18.292], [3.794, -5.3, 18.195], [8.534, -3.668, 18.319], [7.617, -0.678, 18.326], [6.662, -5.983, 18.23], [11.601, -4.178, 18.324], [10.462, -1.365, 18.336], [9.576, -6.472, 18.281], [14.443, -4.596, 18.504], [13.469, -1.758, 18.29], [12.42, -7.104, 18.213], [16.251, -2.156, 18.261], [15.338, -7.436, 18.384], [2.56, -4.218, 20.538], [1.518, -1.419, 20.598], [0.517, -6.623, 20.648], [5.41, -4.771, 20.528], [4.387, -1.826, 20.579], [3.503, -7.034, 20.575], [8.245, -5.314, 20.564], [7.338, -2.376, 20.603], [6.336, -7.636, 20.542], [11.133, -5.802, 20.546], [10.184, -2.962, 20.564], [9.244, -8.166, 20.546], [13.929, -6.297, 20.582], [13.046, -3.347, 20.598], [12.082, -0.532, 20.537], [15.984, -3.767, 20.618], [14.966, -0.969, 20.578], [2.171, -5.976, 22.822], [1.212, -3.103, 22.822], [0.252, -0.231, 22.822], [5.05, -6.455, 22.822], [4.09, -3.582, 22.822], [3.131, -0.709, 22.822], [7.928, -6.934, 22.822], [6.969, -4.061, 22.822], [6.009, -1.188, 22.822], [10.807, -7.412, 22.822], [9.848, -4.54, 22.822], [8.888, -1.667, 22.822], [13.686, -7.891, 22.822], [12.726, -5.018, 22.822], [11.767, -2.146, 22.822], [15.605, -5.497, 22.822], [14.646, -2.624, 22.822], [2.811, -2.465, 25.175], [1.851, -7.732, 25.175], [0.892, -4.859, 25.175], [5.69, -2.944, 25.175], [4.73, -8.21, 25.175], [3.77, -5.338, 25.175], [8.568, -3.422, 25.175], [7.609, -0.55, 25.175], [6.649, -5.816, 25.175], [11.447, -3.901, 25.175], [10.487, -1.029, 25.175], [9.528, -6.295, 25.175], [14.326, -4.38, 25.175], [13.366, -1.507, 25.175], [12.406, -6.774, 25.175], [16.245, -1.986, 25.175], [15.285, -7.253, 25.175]]}, "run_times": ["search of a film's placings with PET-MAD (188 atoms): 80 s on 16 vCPUs (AMD EPYC).", "r²SCAN+rVV10 relaxation of a slab, 5 runs (68 to 188 atoms): 83 to 1,072 s each on 16 vCPUs (AMD EPYC, Intel Xeon).", "r²SCAN+rVV10 levels of a slab (188 atoms): 308 s on 16 vCPUs (AMD EPYC)."]}